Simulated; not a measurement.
{"formula": "PrIr2B2", "space_group": "Fddd", "property": "shifts of the vibrations at Γ with pressure", "method": {"name": "harmonic modes at Γ, from force constants by perturbation theory in r²SCAN, in cells with 2% less and more volume, with the shape and atoms relaxed", "program": "Our DFT code, with our own scripts for the modes and their slopes", "known_error": "In our only test on a metal, Sb, the slope was nearly twice the measured one, while in 14 insulators without moments, half of 62 measured slopes, all under 10 cm⁻¹ per GPa, were met within 0.4."}, "notes": ["A Grüneisen parameter is −d ln ν/d ln V, and a slope is that times the frequency over the bulk modulus, both at zero pressure and 0 K.", "In our tests, two codes' Grüneisen parameters differed by up to 0.15 for lines above 170 cm⁻¹, and mostly by up to 0.4 for those from 90 to 150, and none under 90 was compared. For a line near 90 cm⁻¹ that pressure softens fast, they were −5.9 and −4.4.", "In our tests on 20 non-magnetic metals in r²SCAN, 1.5 times the k-points along each axis changed the highest line's Grüneisen parameter by 3% or less in 18, and by 10 and 14% in the other two.", "The k-points can move a metal's low modes far: in our tests a denser mesh raised one by half in one metal, and made a large imaginary one real in another.", "Our tests of these vibrations against measurement had no crystal with a partly filled 4f shell in the core.", "The values leave out spin–orbit coupling.", "The remaining notes are on the crystal's structure and ground state.", "Pr is calculated as trivalent, with its 4f electrons held in the core, so their moment and levels are left out. Its PAW file is pslibrary's, regenerated with an added f projector that was set by agreement with VASP.", "The ground state's values with spin–orbit coupling are our DFT code's without it, plus the changes that VASP finds in r²SCAN, since our DFT code can't add it with our PAW files that hold 4f electrons in the core."], "caution": "Some of these results are doubtful; see the notes after them.", "structure": {"origin_choice": 2, "cell": {"a": 6.072, "b": 9.417, "c": 10.595}, "sites": [["Pr", "8a", 0.125, 0.125, 0.125], ["Ir", "16g", 0.125, 0.125, 0.4947], ["B", "16f", 0.125, 0.4469, 0.125]], "relaxed_in": "r²SCAN", "starting_structure": "a calculated one from the Materials Project"}, "values": {"highest_mode_slope_cm-1_per_GPa": 6.6, "highest_mode_gruneisen_parameter": 1.66, "least_gruneisen_parameter_of_modes_from_50_cm-1": 0.59, "modes": [{"frequency_cm-1": 83, "symmetry": "B1u", "allowed_in": "infrared", "gruneisen_parameter": 2.4, "slope_cm-1_per_GPa": 1.0, "kinetic_energy_and_motion": "Pr 73%, Ir 26%"}, {"frequency_cm-1": 100, "symmetry": "B1g", "allowed_in": "Raman", "gruneisen_parameter": 1.1, "slope_cm-1_per_GPa": 0.5, "kinetic_energy_and_motion": "Pr 86%"}, {"frequency_cm-1": 103, "symmetry": "B2u", "allowed_in": "infrared", "gruneisen_parameter": 2.7, "slope_cm-1_per_GPa": 1.4, "kinetic_energy_and_motion": "Pr 68%, Ir 31%"}, {"frequency_cm-1": 104, "symmetry": "B3u", "allowed_in": "infrared", "gruneisen_parameter": 1.7, "slope_cm-1_per_GPa": 0.8, "kinetic_energy_and_motion": "Ir 69%, Pr 30%"}, {"frequency_cm-1": 112, "symmetry": "B3g", "allowed_in": "Raman", "gruneisen_parameter": 1.4, "slope_cm-1_per_GPa": 0.8, "kinetic_energy_and_motion": "Pr 70%, Ir 29%"}, {"frequency_cm-1": 119, "symmetry": "B3g", "allowed_in": "Raman", "gruneisen_parameter": 1.5, "slope_cm-1_per_GPa": 0.9, "kinetic_energy_and_motion": "Ir 76%, Pr 23%"}, {"frequency_cm-1": 126, "symmetry": "B1g", "allowed_in": "Raman", "gruneisen_parameter": 1.2, "slope_cm-1_per_GPa": 0.8, "kinetic_energy_and_motion": "Ir 86%"}, {"frequency_cm-1": 127, "symmetry": "B2g", "allowed_in": "Raman", "gruneisen_parameter": 1.1, "slope_cm-1_per_GPa": 0.7, "kinetic_energy_and_motion": "Pr 74%, Ir 26%"}, {"frequency_cm-1": 148, "symmetry": "B3u", "allowed_in": "infrared", "gruneisen_parameter": 2.0, "slope_cm-1_per_GPa": 1.5, "kinetic_energy_and_motion": "Ir 55%, Pr 44%"}, {"frequency_cm-1": 153, "symmetry": "B2g", "allowed_in": "Raman", "gruneisen_parameter": 1.3, "slope_cm-1_per_GPa": 1.0, "kinetic_energy_and_motion": "Ir 74%, Pr 25%"}, {"frequency_cm-1": 166, "symmetry": "B2u", "allowed_in": "infrared", "gruneisen_parameter": 1.6, "slope_cm-1_per_GPa": 1.3, "kinetic_energy_and_motion": "Ir 95%"}, {"frequency_cm-1": 181, "symmetry": "Ag", "allowed_in": "Raman", "gruneisen_parameter": 1.75, "slope_cm-1_per_GPa": 1.6, "kinetic_energy_and_motion": "Ir 99%"}, {"frequency_cm-1": 185, "symmetry": "B3g", "allowed_in": "Raman", "gruneisen_parameter": 1.73, "slope_cm-1_per_GPa": 1.6, "kinetic_energy_and_motion": "Ir 91%"}, {"frequency_cm-1": 195, "symmetry": "Au", "allowed_in": "neither Raman nor infrared", "gruneisen_parameter": 1.88, "slope_cm-1_per_GPa": 1.8, "kinetic_energy_and_motion": "Ir 99%"}, {"frequency_cm-1": 208, "symmetry": "B2g", "allowed_in": "Raman", "gruneisen_parameter": 2.1, "slope_cm-1_per_GPa": 2.2, "kinetic_energy_and_motion": "Ir 98%"}, {"frequency_cm-1": 318, "symmetry": "B3g", "allowed_in": "Raman", "gruneisen_parameter": 0.75, "slope_cm-1_per_GPa": 1.2, "kinetic_energy_and_motion": "B 98%"}, {"frequency_cm-1": 335, "symmetry": "B1g", "allowed_in": "Raman", "gruneisen_parameter": 0.59, "slope_cm-1_per_GPa": 1.0, "kinetic_energy_and_motion": "B 99%"}, {"frequency_cm-1": 355, "symmetry": "B3u", "allowed_in": "infrared", "gruneisen_parameter": 0.64, "slope_cm-1_per_GPa": 1.1, "kinetic_energy_and_motion": "B 97%"}, {"frequency_cm-1": 401, "symmetry": "B1u", "allowed_in": "infrared", "gruneisen_parameter": 0.72, "slope_cm-1_per_GPa": 1.4, "kinetic_energy_and_motion": "B 98%"}, {"frequency_cm-1": 472, "symmetry": "B2g", "allowed_in": "Raman", "gruneisen_parameter": 1.6, "slope_cm-1_per_GPa": 3.8, "kinetic_energy_and_motion": "B 98%; stretches Ir–B"}, {"frequency_cm-1": 485, "symmetry": "B2u", "allowed_in": "infrared", "gruneisen_parameter": 1.53, "slope_cm-1_per_GPa": 3.7, "kinetic_energy_and_motion": "B 96%; stretches Ir–B"}, {"frequency_cm-1": 534, "symmetry": "Ag", "allowed_in": "Raman", "gruneisen_parameter": 1.4, "slope_cm-1_per_GPa": 3.7, "kinetic_energy_and_motion": "B 99%; stretches Ir–B"}, {"frequency_cm-1": 535, "symmetry": "Au", "allowed_in": "neither Raman nor infrared", "gruneisen_parameter": 1.24, "slope_cm-1_per_GPa": 3.3, "kinetic_energy_and_motion": "B 99%; stretches Ir–B"}, {"frequency_cm-1": 654, "symmetry": "B1u", "allowed_in": "infrared", "gruneisen_parameter": 2.37, "slope_cm-1_per_GPa": 7.7, "kinetic_energy_and_motion": "B 97%; stretches Ir–B"}, {"frequency_cm-1": 687, "symmetry": "B3u", "allowed_in": "infrared", "gruneisen_parameter": 2.12, "slope_cm-1_per_GPa": 7.2, "kinetic_energy_and_motion": "B 98%; stretches Ir–B"}, {"frequency_cm-1": 707, "symmetry": "B3g", "allowed_in": "Raman", "gruneisen_parameter": 2.02, "slope_cm-1_per_GPa": 7.1, "kinetic_energy_and_motion": "B 98%; stretches Ir–B"}, {"frequency_cm-1": 801, "symmetry": "B1g", "allowed_in": "Raman", "gruneisen_parameter": 1.66, "slope_cm-1_per_GPa": 6.6, "kinetic_energy_and_motion": "B 100%; stretches Ir–B"}], "bulk_modulus_GPa": 201, "percent_change_of_axes_for_1_percent_of_volume": {"a": 0.4, "b": 0.28, "c": 0.32}}, "ground_state": {"method": "r²SCAN", "program": "our DFT code", "energy_above_hull_meV_per_atom": 0, "magnetic_order_without_4f_moments": "none"}, "notes_on_the_results": {"notes": ["If it's really a metal, free electrons largely hide the infrared lines.", "A separate calculation of its harmonic spectrum, by frozen waves, found no imaginary mode at its own wavevectors."]}, "run_times": {"this_property": ["Our DFT code, r²SCAN relaxation in a fixed cell, 6 runs (10 atoms, 576 k-points): from 13 s (1 step) to 21 s (2 steps) on 16 vCPUs (Intel Xeon), summing to 97 s.", "Our DFT code, r²SCAN DFPT Γ-point phonons with their ground state, 3 runs (10 atoms, 576 k-points): 16 to 20 min each on 16 vCPUs (Intel Xeon), summing to 53 min.", "Together these used 14 vCPU-hours."]}}